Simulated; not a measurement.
{"formula": "La5Ru3Zn2", "space_group": "I2_13", "property": "orbital make-up of the electronic states", "method": {"name": "r²SCAN, with Löwdin's projections of the states", "program": "our DFT code", "known_error": "In our tests on 61 crystals, our DFT code and VASP agreed within 0.05 eV on a centre and 1 point on a share nine times in ten, but another choice of orbitals often changes a share by 10 to 60% of itself, and typically moves a centre by 0.1 eV, or by 0.3 for an early metal's d and 0.7 for a metal's p."}, "notes": ["Our DFT code projects the states on free atoms' orbitals, made orthogonal by Löwdin's method, and our own script averages over energy, so counts and shares are approximate.", "A shell's centre is the mean energy of the middle 80% of its filled states, over all its element's atoms, and its marks are the means around their 10% and 90% points. Its count includes its share of the bonds, so a formally empty shell has one too.", "In our tests against measurement (in arXiv:1505.05245 and arXiv:2007.11150), r²SCAN put the d states of Zn and Cd 1.6 to 3.2 eV too high.", "Energies are from the Fermi level, and states are counted down to −12 eV, or −17 for La 5d and Zn 3d. A shell may have gaps between its marks, so its centre is a mean and needn't be a level. Weight in a distant band can pull a mark far out, and the centre too.", "Densities of states are of both spins, and are converged to about 5%, except beside narrow peaks and in dips. Those at the Fermi level are averaged over about 0.1 eV, so beside a steep edge they take in its tail.", "The rest of the states lies in shells that aren't named, such as most elements' outer s, or in no orbital, as between the atoms. Most metals' empty p shells aren't projected on, so their neighbours' counts and shares take in part of that weight.", "The d shell of La is wide enough to take in part of the neighbours' states, so its weight in the filled states and at the Fermi level can be too high.", "The f shell of La is empty in the free atom, so its count is mixed in from other states, and its weight in the filled states and at the Fermi level depends much on the projection."], "values": {"filled_shells": {"La 5d": {"electrons_per_atom": 2.3, "centre_eV": -1.9, "lower_mark_eV": -3.9, "upper_mark_eV": -0.5}, "La 4f": {"electrons_per_atom": 0.2, "centre_eV": -1.48, "lower_mark_eV": -2.7, "upper_mark_eV": -0.4}, "Ru 4d": {"electrons_per_atom": 7.5, "centre_eV": -1.86, "lower_mark_eV": -2.8, "upper_mark_eV": -1.0}, "Zn 3d": {"electrons_per_atom": 9.9, "centre_eV": -7.13, "lower_mark_eV": -7.2, "upper_mark_eV": -7.1}}, "states_at_the_fermi_level_per_eV_per_atom": 0.45, "mean_states_per_eV_per_atom_in_ranges_from_the_fermi_level": {"−1.5 to 0 eV": 0.94, "−0.3 to 0 eV": 0.46, "0 to 0.3 eV": 0.56, "0 to 1.5 eV": 0.84}, "shares_at_the_fermi_level_percent": {"La 5d": 47, "Ru 4d": 20, "La 4f": 6, "the rest": 26}, "states_at_the_fermi_level_per_eV_per_atom_of_its_element": {"La 5d": 0.42, "La 4f": 0.052, "Ru 4d": 0.3, "Zn 3d": 0.007}}, "structure": {"cell": {"a": 9.857}, "sites": [["La", "8a", 0.1091, 0.1091, 0.1091], ["La", "12b", 0.4398, 0, 0.25], ["Ru", "12b", 0.8743, 0, 0.25], ["Zn", "8a", 0.2922, 0.2922, 0.2922]], "relaxed_in": "r²SCAN", "starting_structure": "a guess, made by putting other elements into another crystal's structure, and relaxing or resizing it with learned potentials"}, "ground_state": {"method": "r²SCAN", "program": "our DFT code", "energy_above_hull_meV_per_atom": 0, "magnetic_order": "none"}, "notes_on_the_results": {"notes": ["Within 1.5 eV of the Fermi level the density of states, per eV and atom and averaged over about 0.1 eV, is highest (2.10) at −1.40 eV. It stays above half of that from −2.68 to −1.07 eV, which reaches beyond those 1.5 eV. Within 1.5 eV of the Fermi level it is lowest (0.43) at −0.20 eV."]}, "run_times": {"this_property": ["Our DFT code, r²SCAN single point with density of states (20 atoms, 5×5×5 k-mesh, 10×10×10 k-mesh for the density of states): 2.1 min on 16 vCPUs (Intel Xeon)."]}}